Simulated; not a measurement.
{"formula": "Rb2WCl6", "space_group": "C2/m", "property": "electric field gradients and quadrupole couplings", "method": {"name": "r²SCAN+U+rVV10 (U = 3 eV on W)", "program": "dft", "known_error": "In our tests on 74 crystals, none a known magnet or with a U, 83 quadrupole couplings lay typically 10% from the measured ones, but small ones can be far off, and in four salts with nearly degenerate d orbitals Fe's Mössbauer splittings were mostly 1.6 to 3 times too large."}, "notes": ["The gradients are for atoms at rest. Vzz is the tensor's principal value of largest size. A coupling is the size of eQVzz/h, for the isotope's tabulated quadrupole moment Q (Stone, IAEA, INDC(NDS)-0833, 2021). A site's number counts its element's sites in the structure's order.", "Spin–orbit coupling is left out, which can move the gradients at and beside W. In our tests it moved some heavy elements' by next to nothing, and Bi's in Bi₂Se₃ by over half.", "We haven't compared a gradient at W with measurement, so the known error doesn't cover it.", "The gradients are those of the magnetic state, whose order, uneven filling of the orbitals or slight distortion can give a site a gradient or an asymmetry that the structure's symmetry forbids. Where it makes a site's atoms differ, the largest is given. An NQR line leaves out the hyperfine field of that order, which would split it.", "The remaining notes are on the crystal's structure and ground state.", "The magnetic orders were compared without spin–orbit coupling, which is strong on W, and can change which is lowest.", "r²SCAN+U+rVV10 can choose the wrong magnetic order, or give one to a crystal that really has none.", "With a U, an order of the d orbitals can distort a crystal far more than it really does."], "caution": "The crystal's structure or ground state is in some doubt; see the notes after the results.", "values": {"sites": {"Rb": {"Vzz_1e21_V_per_m2": 0.61, "asymmetry": 0.13, "isotope": "87Rb", "quadrupole_coupling_size_MHz": 1.96, "highest_NQR_line_MHz": 0.985}, "W": {"Vzz_1e21_V_per_m2": 29.9, "asymmetry": 0.46}, "Cl1": {"Vzz_1e21_V_per_m2": 11.5, "asymmetry": 0.23, "Vzz_axis": "towards a neighbouring W", "isotope": "35Cl", "quadrupole_coupling_size_MHz": 22.8, "highest_NQR_line_MHz": 11.5}, "Cl2": {"Vzz_1e21_V_per_m2": 11.2, "asymmetry": 0.36, "Vzz_axis": "towards a neighbouring W", "isotope": "35Cl", "quadrupole_coupling_size_MHz": 22.2, "highest_NQR_line_MHz": 11.3}}}, "structure": {"cell": {"a": 12.179, "b": 6.978, "c": 6.996, "beta": 124.64}, "sites": [["Rb", "4i", 0.2501, 0, 0.7505], ["W", "2a", 0, 0, 0], ["Cl", "4i", 0.2401, 0, 0.2405], ["Cl", "8j", 0.0001, 0.242, 0.2423]], "relaxed_in": "r²SCAN+U+rVV10 (U = 3 eV on W)", "starting_structure": "a measured one from the Crystallography Open Database"}, "ground_state": {"method": "r²SCAN+U+rVV10", "program": "dft", "energy_above_hull_meV_per_atom": 0, "magnetic_order": "antiferromagnetic"}, "notes_on_the_results": {"notes": ["By Löwdin's projections, Cl1's p orbital along the axis of Vzz holds 1.69 electrons, and the two across it 1.91 each on average; Cl2's p orbital along the axis of Vzz holds 1.69 electrons, and the two across it 1.90 each on average. These counts move charge from anions to cations, so they compare only between sites with like neighbours, and to about 0.03 electron. In our tests such counts followed large changes of a gradient, but not always those of about 10%.", "The remaining notes are on the crystal's structure and ground state.", "The crystal's structure is within 0.1 Å of space group Fm-3m.", "The crystal's relaxation began in space group Fm-3m with 9 atoms in the primitive cell, and didn't keep that symmetry.", "The spins lie 7.0 Å or more apart and hardly couple, so they would be paramagnetic at all but the lowest temperatures.", "The electrons with a U may settle in several states, and this is the lowest that a search found in this cell.", "The gap in r²SCAN+U+rVV10 may be too narrow, but a U on Mo or W can also open a gap in a crystal that is really a metal."]}, "run_times": {"this_property": ["r²SCAN+U+rVV10 single point with electric field gradients (18 atoms, 108 k-points, spin-polarised): 23 s on 16 vCPUs (AMD EPYC).", "r²SCAN+U+rVV10 single point (18 atoms, 108 k-points, spin-polarised): 35 s on 16 vCPUs (AMD EPYC).", "Together these used 15 vCPU-minutes."]}}